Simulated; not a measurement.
{"formula": "Y2Pd4AlSi3", "space_group": "P-4m2", "property": "Bader charges", "method": {"name": "r²SCAN, with Bader's analysis of the density", "program": "our DFT code", "known_error": "In our tests on over 100 crystals, our DFT code's and VASP's mean charges of an element differed by 0.01 e in the median, and by about 0.3 e at most, in perchlorates, where our DFT code's match a calculation with all the electrons."}, "notes": ["Sites are numbered by element in the order of the structure's list, and are given only where an element's atoms differ by 0.05 e or more.", "A Bader charge is not an oxidation state: in a salt it's usually smaller, and in an alloy it also counts how the atoms share the space.", "Our own script averages the atoms' charges, and gives any maximum of the density on a bond between two like atoms of a non-metal or metalloid to those atoms.", "Electrons between the atoms, as in an electride, count as an atom's unless the density has a maximum there."], "values": {"mean_charges_e": {"Y": 1.78, "Pd": -1.42, "Al": 1.73, "Si": 0.13}, "charges_of_unlike_sites_e": {"Pd1": -0.87, "Pd2": -0.87, "Pd3": -1.98, "Si1": 0.0, "Si2": 0.2}, "mean_basin_volumes_Å3": {"Y": 15.3, "Pd": 22.0, "Al": 7.7, "Si": 15.6}}, "structure": {"cell": {"a": 4.126, "c": 10.177}, "sites": [["Y", "2g", 0, 0.5, 0.2477], ["Pd", "1a", 0, 0, 0], ["Pd", "1b", 0.5, 0.5, 0], ["Pd", "2g", 0, 0.5, 0.6351], ["Al", "1c", 0.5, 0.5, 0.5], ["Si", "1d", 0, 0, 0.5], ["Si", "2g", 0, 0.5, 0.8686]], "relaxed_in": "r²SCAN", "starting_structure": "a calculated one from the Alexandria database"}, "ground_state": {"method": "r²SCAN", "program": "our DFT code", "energy_above_hull_meV_per_atom": 32, "magnetic_order": "none"}, "run_times": {"this_property": ["Our DFT code, r²SCAN single point with Bader charges (10 atoms, 486 k-points): 32 s on 4 vCPUs (AMD EPYC)."]}}